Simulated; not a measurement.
{"formula": "V2CoRh3", "space_group": "Cmmm", "property": "orbital make-up of the electronic states", "method": {"name": "r²SCAN, with Löwdin's projections of the states", "program": "our DFT code", "known_error": "In our tests on 61 crystals, our DFT code and VASP agreed within 0.05 eV on a centre and 1 point on a share nine times in ten, but another choice of orbitals often changes a share by 10 to 60% of itself, and typically moves a centre by 0.1 eV, or by 0.3 for an early metal's d and 0.7 for a metal's p."}, "notes": ["Our DFT code projects the states on free atoms' orbitals, made orthogonal by Löwdin's method, and our own script averages over energy, so counts and shares are approximate.", "A shell's centre is the mean energy of the middle 80% of its filled states, over all its element's atoms, and its marks are the means around their 10% and 90% points. Its count includes its share of the bonds, so a formally empty shell has one too.", "Energies are from the Fermi level, and states are counted down to −12 eV, or −17 for V 3d. A shell may have gaps between its marks, so its centre is a mean and needn't be a level. Weight in a distant band can pull a mark far out, and the centre too.", "Densities of states are of both spins, and are converged to about 5%, except beside narrow peaks and in dips. Those at the Fermi level are averaged over about 0.1 eV, so beside a steep edge they take in its tail.", "The rest of the states lies in shells that aren't named, such as most elements' outer s, or in no orbital, as between the atoms. Most metals' empty p shells aren't projected on, so their neighbours' counts and shares take in part of that weight.", "The remaining notes are on the crystal's structure and ground state.", "r²SCAN puts the magnetic metals Cr, Fe and Co too low in energy beside many of their compounds, so one that has been made can seem unstable, most of all where that element is among its competing phases.", "r²SCAN can give a metal moments that are too large, or that the real one lacks, and can choose the wrong order."], "structure": {"cell": {"a": 3.788, "b": 11.535, "c": 3.595}, "sites": [["V", "4i", 0, 0.3406, 0], ["Co", "2a", 0, 0, 0], ["Rh", "2c", 0.5, 0, 0.5], ["Rh", "4j", 0, 0.1665, 0.5]], "relaxed_in": "r²SCAN", "starting_structure": "a calculated one from the Alexandria database"}, "values": {"filled_shells": {"V 3d": {"electrons_per_atom": 3.8, "centre_eV": -2.43, "lower_mark_eV": -4.9, "upper_mark_eV": -0.5}, "Co 3d": {"electrons_per_atom": 7.7, "centre_eV": -2.59, "lower_mark_eV": -4.8, "upper_mark_eV": -0.7}, "Rh 4d": {"electrons_per_atom": 8.3, "centre_eV": -3.32, "lower_mark_eV": -5.2, "upper_mark_eV": -1.2}}, "states_at_the_fermi_level_per_eV_per_atom": 0.66, "mean_states_per_eV_per_atom_in_ranges_from_the_fermi_level": {"−1.5 to 0 eV": 1.01, "−0.3 to 0 eV": 0.71, "0 to 0.3 eV": 0.66, "0 to 1.5 eV": 1.38}, "shares_at_the_fermi_level_percent": {"V 3d": 38, "Rh 4d": 26, "Co 3d": 26, "the rest": 10}, "states_at_the_fermi_level_per_eV_per_atom_of_its_element": {"V 3d": 0.75, "Co 3d": 1.04, "Rh 4d": 0.35}}, "ground_state": {"method": "r²SCAN", "program": "our DFT code", "energy_above_hull_meV_per_atom": 17, "magnetic_order": "ferrimagnetic"}, "notes_on_the_results": {"notes": ["Within 1.5 eV of the Fermi level the density of states, per eV and atom and averaged over about 0.1 eV, is highest (1.83) at +1.25 eV. Within 1.5 eV of the Fermi level it is lowest (0.63) at +0.10 eV."]}, "run_times": {"this_property": ["Our DFT code, r²SCAN single point with density of states (6 atoms, 10×10×10 k-mesh, 18×18×18 k-mesh for the density of states, spin-polarised): 74 s on 16 vCPUs (AMD EPYC)."]}}